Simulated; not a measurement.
{"formula": "ScRh2Bi", "space_group": "Fm-3m", "property": "magnetic ground state among collinear orders", "method": {"name": "r²SCAN", "program": "dft", "known_error": "On metals with no moment on V to Ni or in an f shell in our tests, it told rightly whether a magnet has a net moment or is an antiferromagnet in 4 of 7, gave moments to 7 of 18 that have no magnetic order, and made weak magnets' moments several times too large. Its competing phases and elements may have used any of our builds. Put on one zero, their energies agreed within 0.13 meV per atom in nine of ten, but about one magnetic run in fifty ended in another state."}, "notes": ["The moments are spins alone, and a site's is that within a sphere whose radius is about 0.4 of its atom's shortest bond.", "The values with spin–orbit coupling rest on a further run, with no atom moved and the spins started along c. All the others leave it out."], "caution": "Some of these results are doubtful; see the notes after them.", "values": {"magnetic_order": "ferromagnetic", "kind_of_order_is_decided_in_this_method": false, "net_moment_μB_per_formula_unit": 0.64, "magnetisation_T": 0.11, "site_moments_μB": {"Rh": 0.29, "Bi": 0.04}, "spin_polarisation_at_fermi_level_percent": -53, "with_spin_orbit": {"sizes_of_spin_moments_μB": {"Rh": 0.3}, "net_spin_moment_μB_per_formula_unit": 0.67}, "without_it_on_the_same_k_points": {"sizes_of_spin_moments_μB": {"Rh": 0.26}, "net_spin_moment_μB_per_formula_unit": 0.58}, "list_of_orders": [{"order": "parallel spins", "energy_meV_per_magnetic_atom": 0}, {"order": "no moments", "energy_meV_per_magnetic_atom": 3.5}]}, "structure": {"cell": {"a": 6.546}, "sites": [["Sc", "4a", 0, 0, 0], ["Rh", "8c", 0.25, 0.25, 0.25], ["Bi", "4b", 0.5, 0.5, 0.5]], "relaxed_in": "r²SCAN", "starting_structure": "a calculated one from the Alexandria database"}, "ground_state": {"method": "r²SCAN", "program": "dft", "energy_above_hull_meV_per_atom": 115}, "notes_on_the_results": {"notes": ["By their coarse meshes of k-points, the list's energies can be several meV off.", "The polarisation is averaged over about 0.1 eV, and is negative since it favours the minority spin.", "The magnetic order is undecided, since the lowest states are too close to rank with confidence. One of them has no moments, and the values are for another. DFT often gives a metal weak moments that the real one lacks, so this one's may not be real.", "This is the lowest state found from seven collinear starts. The list's distances and energies, per Rh, are from rougher runs with fewer k-points, on the structure relaxed from parallel spins. With the two compared states relaxed and with the full k-points, the best other state lies within 0.1 meV per Rh of it."]}}